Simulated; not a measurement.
{"material": "amorphous SiO₂/largely crystalline HfO₂ with an oxide layer of 75% Bi and 25% La", "family": "dipole layers between amorphous silica and largely crystalline hafnia", "design": {"dopant": "La", "codopant": "Bi", "share": 75}, "added_cations_1e14_per_cm2": {"Bi": 5.44, "La": 1.81}, "method": "Learned potentials made this structure. NEP89 quenched the two films, and PET-MAD relaxed them, and then, with every mass set to 25 u, melted the middle of the stack at 5000 K, held it at 3200 K for 4.5 ps, cooled it to 1400 K in 9 ps and then to 100 K, and relaxed it. r²SCAN at 500 eV (PAW, Γ point, dipole correction) then relaxed it for up to 12 steps, towards 0.12 eV/Å. Atoms tagged 0 stayed where the potentials put them, and those tagged 2 moved as one body. The undoped stacks' and crystalline oxides' values were calculated beforehand in the DFT code, with the same PAW files. A threshold shift is the vacuum step of a blank, which is the same stack with a layer of HfO₂, less this stack's.", "check_against_measurements": "This method missed its check: for six elements, differences between mean shifts were 0.32 V off, where 0.25 was allowed and predicting no change gives 0.44. That supports a large change's direction, and not its size. The other quantities are unchecked. No measured shift was compared for Bi.", "limits": "There is no silicon channel, gate metal or fixed charge, and the layer was put at the interface by hand. The potentials have no explicit long-range electrostatics. PET-MAD's energies favour large dipoles more than r²SCAN's do, so it probably exaggerates differences between layers. The slab's free faces can set its gap. The melt's height is fixed by an assumed volume for each oxide, which the added thickness mostly repeats.", "note": "This is one small glass. Its step scatters from glass to glass by 0.6 to 1.2 V, depending on the layer, so only the mean of many is a prediction. A state's shares are as the DFT code divides it among the atoms, and another division would give other shares.", "zero_of_the_shifts": "The blank only adds HfO₂ to HfO₂, which should shift nothing, yet its vacuum step lies 0.26 ± 0.05 V from that of the stack with no layer, for an unknown cause. So the zero of these shifts is unsure by about that much, and those from the blank were mostly more negative than the measured ones.", "threshold_shift_of_all_cells_V": {"mean": -0.705, "standard_error": 0.06, "cells": 126, "mean_from_the_stack_with_no_layer": -0.448}, "r2SCAN": {"vacuum_step_hafnia_less_silica_eV": 0.519, "slab_gap_eV": 2.448, "highest_filled_state_shares": {"Si": 0.0, "O": 0.95, "Hf": 0.04, "Bi": 0.01, "La": 0.0}, "lowest_empty_state_shares": {"Si": 0.04, "O": 0.44, "Hf": 0.0, "Bi": 0.52, "La": 0.0}, "threshold_shift_V": -1.14, "largest_force_left_eV_per_angstrom": 0.087, "dopants": {"Bi": {"effective_coordination_number": 3.45, "oxygen_bond_angstrom": 2.173, "share_of_its_oxygens_on_Si": 0.4, "share_of_its_oxygens_on_Hf": 0.6}, "La": {"effective_coordination_number": 6.13, "oxygen_bond_angstrom": 2.486, "share_of_its_oxygens_on_Si": 0.2, "share_of_its_oxygens_on_Hf": 0.87}}, "Si_O_Si_bridges": 41, "oxygens_on_one_Si": 13, "O_O_bonds": 0}, "structure_from_the_learned_potentials": {"cell_angstrom": [10.5, 10.5, 30.0], "elements": "Si O O Si Si O O O O Si O O O Si O Si O Si O O O O Si O Si Si Si Si O O Si O O O Si Si Si Si O O O O Si O O O Si O O O O O O O O Si O O O O O O O O O Si O Si O Si O Si O O O Hf O O Hf O Hf Hf Hf O O Hf Hf O Hf O O O Hf O Hf O O O O O Hf Hf O O Hf O Hf O O O O O O Hf Hf O O Hf O O O O O Hf O Hf O O O Hf O Hf O O O Hf Hf O O Hf O O O O O O O O Bi La Bi O O O Bi O O O O La Bi Bi O Bi", "tags": "01111010111010101101110001110011001101001000010100111111110111100010000121221121212121122221121111212221221111211112212212112222221221121211212111111111111111111111", "positions_angstrom": [[6.169, 8.598, 8.63], [9.765, 8.878, 12.731], [9.742, 3.208, 9.809], [0.606, 8.066, 12.864], [8.05, 6.01, 11.687], [3.147, 6.063, 6.87], [1.0, 3.429, 11.66], [7.966, 6.501, 6.127], [5.529, 8.601, 10.187], [6.451, 5.721, 14.136], [7.517, 6.514, 13.157], [3.481, 0.656, 8.29], [6.965, 4.944, 11.152], [1.668, 5.991, 7.561], [6.303, 6.393, 15.553], [1.436, 3.488, 6.261], [3.097, 7.156, 15.341], [3.874, 1.002, 13.19], [7.749, 8.847, 8.821], [0.547, 10.442, 15.778], [5.314, 0.86, 10.329], [2.389, 5.355, 13.633], [9.06, 3.06, 6.607], [9.16, 4.525, 7.251], [2.323, 1.757, 8.478], [9.912, 3.679, 11.357], [3.639, 5.626, 12.644], [1.284, 7.76, 10.064], [2.502, 4.258, 5.248], [5.231, 5.897, 5.47], [8.922, 7.942, 9.462], [9.499, 5.211, 11.714], [0.892, 1.212, 8.999], [1.892, 6.64, 9.04], [5.653, 9.956, 11.119], [2.122, 0.418, 15.836], [6.396, 6.218, 6.614], [3.125, 8.643, 11.882], [6.425, 4.864, 7.552], [9.197, 1.808, 7.64], [5.858, 8.96, 17.316], [5.918, 7.503, 7.47], [6.14, 3.351, 6.974], [2.119, 2.193, 6.925], [5.834, 2.175, 8.044], [2.788, 2.816, 9.642], [3.899, 4.96, 5.898], [4.257, 9.879, 12.179], [10.445, 3.09, 5.667], [4.702, 3.563, 6.226], [0.989, 5.424, 15.979], [3.038, 1.871, 12.107], [0.933, 7.125, 11.54], [8.908, 2.779, 12.298], [6.979, 10.04, 11.976], [2.54, 3.153, 11.222], [3.731, 7.167, 12.112], [9.096, 0.66, 10.096], [7.493, 2.953, 6.092], [3.46, 4.474, 11.504], [8.3, 7.345, 10.822], [2.53, 8.785, 10.375], [5.309, 1.518, 13.518], [9.209, 6.753, 8.458], [0.376, 6.528, 6.64], [5.028, 0.92, 8.709], [10.433, 8.567, 9.63], [9.854, 1.72, 9.123], [5.696, 10.062, 8.209], [9.309, 6.097, 7.01], [1.32, 4.409, 7.621], [1.859, 6.252, 14.88], [7.392, 10.139, 22.934], [9.206, 8.837, 21.116], [2.139, 2.403, 24.7], [5.643, 3.775, 23.224], [10.398, 6.077, 18.747], [0.633, 7.224, 14.265], [3.894, 6.358, 24.327], [2.018, 8.719, 21.107], [2.142, 3.773, 23.227], [3.784, 7.975, 17.084], [9.142, 9.025, 23.227], [3.666, 0.854, 19.109], [5.645, 5.213, 24.75], [7.243, 2.032, 20.7], [0.436, 7.328, 20.565], [7.391, 7.613, 22.743], [0.394, 6.36, 24.327], [0.389, 7.612, 22.742], [9.142, 7.654, 24.7], [5.823, 8.575, 20.835], [2.142, 10.07, 19.607], [5.644, 10.463, 24.75], [0.422, 2.294, 20.599], [4.994, 6.619, 17.973], [9.219, 1.118, 20.848], [10.415, 3.292, 18.688], [2.139, 7.653, 24.702], [8.262, 8.236, 16.224], [2.141, 9.024, 23.228], [7.394, 6.36, 24.326], [3.887, 7.612, 22.744], [1.999, 6.104, 20.349], [0.392, 1.11, 24.325], [0.392, 10.138, 22.936], [10.474, 1.726, 17.166], [5.441, 1.002, 20.83], [2.157, 7.151, 17.802], [9.197, 6.237, 20.893], [0.388, 2.361, 22.74], [8.305, 5.353, 17.233], [0.5, 0.809, 18.989], [8.837, 4.806, 19.379], [7.631, 7.55, 20.633], [9.142, 10.463, 24.75], [3.886, 2.361, 22.741], [9.199, 10.135, 19.477], [0.394, 4.889, 22.937], [2.143, 10.462, 24.751], [2.036, 0.993, 20.99], [5.64, 2.405, 24.696], [4.219, 3.499, 18.925], [5.364, 10.244, 19.188], [2.145, 5.212, 24.752], [3.893, 1.111, 24.325], [9.14, 2.405, 24.696], [3.893, 4.888, 22.937], [5.64, 7.654, 24.698], [9.143, 3.775, 23.224], [8.125, 8.298, 18.816], [7.393, 1.111, 24.323], [3.892, 10.137, 22.937], [9.003, 0.214, 17.435], [2.098, 3.502, 21.021], [5.642, 9.025, 23.226], [3.849, 2.356, 20.594], [7.388, 2.364, 22.74], [5.64, 3.476, 21.182], [6.972, 7.02, 17.458], [9.144, 5.213, 24.75], [9.15, 3.607, 21.04], [7.393, 4.89, 22.934], [3.8, 8.824, 19.093], [2.944, 0.57, 14.415], [9.366, 2.816, 15.957], [1.888, 1.873, 16.545], [2.836, 9.794, 16.753], [8.952, 0.279, 12.166], [10.453, 8.268, 16.815], [6.687, 3.163, 12.322], [5.874, 1.073, 17.54], [7.097, 4.183, 14.205], [0.399, 8.823, 19.08], [7.235, 10.234, 16.235], [7.41, 3.188, 19.014], [5.048, 5.368, 13.373], [7.316, 0.251, 19.556], [1.955, 9.014, 12.925], [4.152, 6.831, 20.401], [9.222, 4.763, 15.416], [5.777, 3.206, 17.61], [7.076, 6.014, 19.426], [1.732, 5.107, 18.337]]}, "structure_after_r2SCAN": {"cell_angstrom": [10.5, 10.5, 30.0], "elements": "Si O O Si Si O O O O Si O O O Si O Si O Si O O O O Si O Si Si Si Si O O Si O O O Si Si Si Si O O O O Si O O O Si O O O O O O O O Si O O O O O O O O O Si O Si O Si O Si O O O Hf O O Hf O Hf Hf Hf O O Hf Hf O Hf O O O Hf O Hf O O O O O Hf Hf O O Hf O Hf O O O O O O Hf Hf O O Hf O O O O O Hf O Hf O O O Hf O Hf O O O Hf Hf O O Hf O O O O O O O O Bi La Bi O O O Bi O O O O La Bi Bi O Bi", "tags": "01111010111010101101110001110011001101001000010100111111110111100010000121221121212121122221121111212221221111211112212212112222221221121211212111111111111111111111", "positions_angstrom": [[6.169, 8.598, 8.63], [9.912, 8.902, 12.765], [9.777, 3.213, 9.78], [0.717, 8.02, 12.886], [8.148, 5.998, 11.656], [3.147, 6.063, 6.87], [1.116, 3.484, 11.572], [7.966, 6.501, 6.127], [5.546, 8.584, 10.173], [6.607, 5.615, 14.112], [7.653, 6.442, 13.147], [3.481, 0.656, 8.29], [7.072, 4.952, 11.071], [1.668, 5.991, 7.561], [6.434, 6.268, 15.531], [1.436, 3.488, 6.261], [3.307, 6.978, 15.222], [3.948, 0.99, 13.061], [7.749, 8.847, 8.821], [1.043, 10.078, 15.968], [5.35, 0.852, 10.314], [2.524, 5.256, 13.495], [9.06, 3.06, 6.607], [9.16, 4.525, 7.251], [2.323, 1.757, 8.478], [10.019, 3.684, 11.323], [3.808, 5.569, 12.564], [1.305, 7.772, 10.065], [2.502, 4.258, 5.248], [5.231, 5.897, 5.47], [8.944, 7.958, 9.455], [9.595, 5.209, 11.653], [0.892, 1.212, 8.999], [1.892, 6.64, 9.04], [5.711, 9.946, 11.092], [2.562, 0.181, 15.803], [6.396, 6.218, 6.614], [3.222, 8.582, 11.851], [6.425, 4.864, 7.552], [9.197, 1.808, 7.64], [6.286, 8.74, 17.304], [5.918, 7.503, 7.47], [6.14, 3.351, 6.974], [2.119, 2.193, 6.925], [5.834, 2.175, 8.044], [2.843, 2.847, 9.566], [3.899, 4.96, 5.898], [4.334, 9.846, 12.124], [10.445, 3.09, 5.667], [4.702, 3.563, 6.226], [1.196, 5.277, 15.88], [3.065, 1.819, 11.982], [0.97, 7.12, 11.519], [9.071, 2.758, 12.282], [7.053, 10.006, 11.916], [2.646, 3.156, 11.157], [3.856, 7.106, 12.003], [9.104, 0.659, 10.094], [7.493, 2.953, 6.092], [3.657, 4.408, 11.42], [8.373, 7.37, 10.835], [2.564, 8.782, 10.369], [5.374, 1.57, 13.328], [9.209, 6.753, 8.458], [0.376, 6.528, 6.64], [5.028, 0.92, 8.709], [10.46, 8.581, 9.601], [9.854, 1.72, 9.123], [5.696, 10.062, 8.209], [9.309, 6.097, 7.01], [1.32, 4.409, 7.621], [2.036, 6.127, 14.777], [7.792, 9.86, 22.864], [9.583, 8.562, 21.04], [2.538, 2.125, 24.63], [6.042, 3.496, 23.154], [10.765, 5.845, 18.65], [0.775, 7.097, 14.224], [4.294, 6.08, 24.257], [2.462, 8.392, 21.026], [2.542, 3.495, 23.157], [4.152, 7.736, 16.96], [9.541, 8.746, 23.157], [3.996, 0.653, 19.032], [6.045, 4.934, 24.681], [7.617, 1.751, 20.635], [0.809, 7.062, 20.524], [7.79, 7.334, 22.673], [0.794, 6.081, 24.257], [0.789, 7.333, 22.673], [9.542, 7.376, 24.63], [6.214, 8.282, 20.742], [2.508, 9.838, 19.594], [6.044, 10.184, 24.68], [0.803, 2.035, 20.551], [5.351, 6.413, 17.925], [9.593, 0.853, 20.785], [10.818, 3.061, 18.625], [2.539, 7.374, 24.632], [8.552, 7.982, 16.104], [2.541, 8.745, 23.158], [7.794, 6.081, 24.256], [4.287, 7.333, 22.674], [2.332, 5.797, 20.247], [0.792, 0.832, 24.255], [0.792, 9.859, 22.867], [10.885, 1.436, 17.117], [5.809, 0.735, 20.731], [2.547, 6.906, 17.715], [9.58, 5.958, 20.828], [0.788, 2.083, 22.671], [8.684, 5.145, 17.062], [0.881, 0.567, 18.949], [9.235, 4.532, 19.318], [8.018, 7.276, 20.557], [9.542, 10.184, 24.68], [4.285, 2.083, 22.671], [9.567, 9.885, 19.42], [0.794, 4.61, 22.867], [2.543, 10.183, 24.681], [2.41, 0.708, 20.983], [6.039, 2.126, 24.626], [4.578, 3.315, 18.864], [5.713, 10.05, 19.044], [2.545, 4.933, 24.682], [4.292, 0.832, 24.255], [9.539, 2.126, 24.626], [4.292, 4.609, 22.867], [6.04, 7.376, 24.628], [9.542, 3.497, 23.155], [8.596, 7.994, 18.711], [7.793, 0.832, 24.253], [4.291, 9.859, 22.867], [9.363, -0.029, 17.375], [2.482, 3.227, 20.934], [6.041, 8.747, 23.156], [4.246, 2.121, 20.525], [7.787, 2.085, 22.67], [6.044, 3.193, 21.098], [7.31, 6.783, 17.404], [9.543, 4.934, 24.68], [9.556, 3.345, 20.965], [7.793, 4.612, 22.865], [4.144, 8.632, 18.939], [3.039, 0.521, 14.26], [9.787, 2.536, 15.878], [2.294, 1.632, 16.519], [3.607, 9.642, 16.43], [9.014, 0.257, 12.177], [10.692, 7.79, 16.923], [6.802, 3.148, 12.235], [6.252, 0.883, 17.469], [7.228, 4.072, 14.126], [0.798, 8.576, 19.057], [7.633, 9.975, 16.174], [7.815, 2.93, 18.944], [5.206, 5.32, 13.308], [7.682, -0.04, 19.482], [2.099, 8.905, 12.945], [4.467, 6.682, 20.325], [9.563, 4.465, 15.278], [6.15, 3.014, 17.568], [7.483, 5.748, 19.32], [2.12, 4.833, 18.291]]}, "run_times": ["melt and quench of 2 cells with the learned potential PET-MAD, 64 runs (164 atoms): 2,636 to 8,797 s each on 4 vCPUs (AMD EPYC, Intel Xeon).", "r²SCAN relaxation, 127 runs (164 atoms): 116 to 1,249 s each on 16 vCPUs (AMD EPYC, Intel Xeon).", "HSE06 single point, 4 runs (164 atoms): 659 to 1,110 s each on 16 vCPUs (Intel Xeon)."]}